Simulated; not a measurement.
{"formula": "Sr2Mg2P3", "space_group": "C2/m", "property": "band gap under pressure", "method": {"name": "r²SCAN, from cells of slightly less and more volume with the shape and atoms relaxed, at 0 K", "program": "dft", "known_error": "In our tests of r²SCAN on nine mostly stiff crystals without moments, the gap's dE/d ln V was on average 1.0 eV from the measured one and its dE/dP 7 meV per GPa, though a soft crystal's error per GPa can be many times that."}, "caution": "Some of these results are doubtful; see the notes after them.", "structure": {"cell": {"a": 16.12, "b": 4.31, "c": 12.034, "beta": 126.3}, "sites": [["Sr", "4i", 0.1151, 0, 0.4643], ["Sr", "4i", 0.2285, 0, 0.8295], ["Mg", "4i", 0.0883, 0, 0.1552], ["Mg", "4i", 0.4604, 0, 0.1834], ["P", "4i", 0.1152, 0, 0.9633], ["P", "4i", 0.3481, 0, 0.6992], ["P", "4i", 0.4326, 0, 0.3856]], "relaxed_in": "r²SCAN", "starting_structure": "a calculated one from the Alexandria database"}, "values": {"gap_slope_with_pressure_meV_per_GPa": -4.7, "gap_slope_with_log_volume_eV": 0.26, "least_direct_gap_slope_with_log_volume_eV": 0.18, "hydrostatic_bulk_modulus_GPa": 54.7}, "ground_state": {"method": "r²SCAN", "program": "dft", "energy_above_hull_meV_per_atom": 32, "band_gap_eV": 0.75, "magnetic_order": "none"}, "notes_on_the_results": {"notes": ["With 2% less and more volume (steps of 0.02 in ln V), and the shape and atoms relaxed, the pressure changes by +1.14 and −1.05 GPa, which is a bulk modulus of 54.7 GPa. Each 1% of volume changes a by 0.34%, b by 0.31% and c by 0.31%, and the angles too.", "The r²SCAN gap changes by −6 meV when squeezed and by +5 meV when stretched, so dE/d ln V is 0.26 eV and dE/dP is −4.7 meV per GPa.", "The least direct gap changes by −4 meV when squeezed and by +3 meV when stretched, so its dE/d ln V is 0.18 eV and its dE/dP is −3.2 meV per GPa.", "A slope of under 1 eV in the volume is within the method's error, so even its sign is unsure.", "The remaining notes are on the crystal's structure and ground state.", "At its size, the gap in r²SCAN is typically 20 to 40% too narrow, by our tests, and can be under half the real one."]}, "run_times": {"this_property": ["r²SCAN relaxation in a fixed cell, 7 runs (14 atoms, 120 k-points): from 8 s (1 step) to 18 s (4 steps) on 16 vCPUs (AMD EPYC), summing to 91 s.", "r²SCAN single point with band energies, 3 runs (14 atoms, 81 k-points, bands at 61 k-points): 8 to 22 s each on 16 vCPUs, summing to 40 s.", "Together these used 35 vCPU-minutes."]}}